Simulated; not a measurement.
{"formula": "K3NpTi2O8", "space_group": "P-3m1", "property": "magnetic ground state among collinear orders", "method": {"name": "r²SCAN+U (U = 1 eV on Np and 1.4 eV on Ti)", "program": "dft", "known_error": "Our tests don't give its error for the magnetic order of a compound of Np or Pu, and it can choose the wrong order, or give one to a crystal that really has none."}, "notes": ["The moments are spins alone, and a site's is that within a sphere whose radius is about 0.4 of its atom's shortest bond.", "A label such as O2 counts that element's sites, in the structure's order.", "The values with spin–orbit coupling rest on a further run, with no atom moved and the spins started along c. All the others leave it out. A small change in an actinide's spin doesn't show that the coupling matters little.", "The moments on neptunium are the spins alone, without the orbital moment, which opposes the spin and is usually as large or larger. The real moments on neptunium, and their order, may be quite different, or they may vanish.", "With spin–orbit coupling a gap in r²SCAN+U is usually too narrow, so it needn't be nearer the real one than the gap without."], "caution": "Some of these results are doubtful; see the notes after them.", "structure": {"cell": {"a": 5.972, "c": 7.544}, "sites": [["K", "1a", 0, 0, 0], ["K", "2d", "1/3", "2/3", 0.3207], ["Np", "1b", 0, 0, 0.5], ["Ti", "2d", "1/3", "2/3", 0.7647], ["O", "2d", "1/3", "2/3", 0.9892], ["O", "6i", 0.1662, 0.8338, 0.6689]], "relaxed_in": "r²SCAN+U (U = 1 eV on Np and 1.4 eV on Ti)", "starting_structure": "a calculated one from the Alexandria database"}, "values": {"magnetic_order": "ferromagnetic", "kind_of_order_is_decided_in_this_method": false, "net_moment_μB_per_formula_unit": 2.0, "magnetisation_T": 0.1, "site_moments_μB": {"Np": 1.82, "O2": -0.03}, "with_spin_orbit": {"sizes_of_spin_moments_μB": {"Np": 1.71}, "net_spin_moment_μB_per_formula_unit": 1.9}, "without_it_on_the_same_k_points": {"sizes_of_spin_moments_μB": {"Np": 1.82}, "net_spin_moment_μB_per_formula_unit": 2.0}, "list_of_orders": [{"order": "spins opposed in 2/3 of the Np–Np pairs at 5.97 Å and all at 7.54 Å", "energy_meV_per_magnetic_atom": -0.1}, {"order": "spins opposed in 2/3 of the Np–Np pairs at 5.97 Å and none at 7.54 Å", "energy_meV_per_magnetic_atom": -0.1}, {"order": "parallel spins", "energy_meV_per_magnetic_atom": 0}, {"order": "spins opposed in none of the Np–Np pairs at 5.97 Å and all at 7.54 Å", "energy_meV_per_magnetic_atom": 0.0}]}, "ground_state": {"method": "r²SCAN+U", "program": "dft", "energy_above_hull_meV_per_atom": 81}, "notes_on_the_results": {"notes": ["By their coarse meshes of k-points, the list's energies can be several meV off.", "The lowest orders that were compared lie within 1 meV per magnetic atom of each other, so in this method the crystal would order only below about 10 K, if at all, unless other pairs of spins couple more strongly.", "The magnetic order is undecided, since the lowest states are too close to rank with confidence. One of them has opposed spins and no net moment, and the values are for another.", "This is the lowest state found from five collinear starts. The list's distances and energies, per Np, are from rougher runs with fewer k-points, on the structure relaxed from parallel spins. With the full k-points, and relaxed only where that promised a gain, the best other state lies within 0.1 meV per Np of it. The gap depends on the order: in r²SCAN+U and on the same k-points, another state, with opposed spins and no net moment, has a gap that is 0.26 eV wider. The list leaves out the state without moments, which lies at +728.", "The electrons with a U may settle in several states, and this is the lowest that a search found in this cell."]}}